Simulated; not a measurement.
{"reaction": "Cu(hfac)2 + NH3 → Cu(NH2)(hfac) + Hhfac", "what": "Exchange of hfac in bis(hexafluoroacetylacetonato)copper with NH3, in the gas", "ligands": {"hfac": "hexafluoroacetylacetonato", "NH2": "amido"}, "about": "Each species is calculated as one uncharged molecule in vacuum, in its lowest form found, whatever its form in a real solid, liquid or vapour. Molecules are chosen to fill series, and some have never been made.", "series": ["Exchange of X in CuX2 with NH3, in the gas", "Exchange of hfac in Cu(hfac)2 with a co-reactant, in the gas"], "method": {"program": "The DFT code, in Gaussian basis sets, with all electrons and scalar relativity (X2C).", "structures": "Shapes, conformers and spins were searched with the learned potential OrbMol-v2. The lowest few of each spin were then relaxed in PBE0-D3(BJ), which also gave the harmonic vibrations. That used x2c-TZVPPall on C and H, and the energies' basis on other atoms.", "energies": "Single points on those structures, each with a search for lower electronic states, in x2c-TZVPPall (quadruple zeta from K on) with added diffuse functions, and with no counterpoise correction. Open shells are unrestricted, and so is a singlet where that lowers it. Each species has the spin that is lowest in ωB97M-V, which is the main method. ωB97M(2) is a double hybrid. Its second-order term can fail badly for a partly filled d shell, above all in the first row.", "thermal_terms": "An ideal gas at 1 bar, of rigid rotors with PBE0-D3(BJ)'s unscaled harmonic vibrations. The entropy of modes under about 100 cm⁻¹ is damped by Grimme's formula. Only one conformer counts, so entropies and free energies of floppy molecules are rough. All the methods share these terms, and the spin–orbit shift.", "charges_and_bond_orders": "Intrinsic charges and spin populations come from the DFT code's own form of intrinsic atomic orbitals, and bond orders are Wiberg–Mayer indices in similar orbitals.", "spin_orbit_coupling": "Only degenerate radicals' first-order lowering is counted, from their PBE0 orbitals, or for a free atom from the DFT code's built-in PBE atom."}, "check_against_measurements": "This reaction counts as unchecked, as the check had too few cases like it. On 30 measured exchange enthalpies (nearly all the mean, per ligand, of replacing all of a centre's halides, methyls or hydrides with HF or water), ωB97M-V is off by a mean of 5 kJ/mol (11%), and passes the marks that were set beforehand.", "check_of_the_search": "Of 139 random reactions that were searched again, with 2.5 times the effort and other random starts, 0 of 263 species and 2 of 32 saddles came out over 4 kJ/mol lower. The largest fall in a barrier was 41 kJ/mol (13%). The reaction enthalpies moved by a mean of 0.1 kJ/mol (0.04%). That leaves out 1 whose repeat hadn't ended.", "products_less_reactants": {"enthalpy_at_298_K_kJ_per_mol": {"ωB97M-V": 113.0, "PBE0-D3(BJ)": 107.0, "r²SCAN-D4": 107.2, "ωB97M(2)": 103.1}, "agreement": "The 4 values agree on its sign. They span 10 kJ/mol, or 9% of ωB97M-V's.", "its_parts_kJ_per_mol": {"ωB97M-V electronic energy": 115.4, "spin–orbit shift": 0.0, "PBE0-D3(BJ) zero-point energy": 1.8, "heating to 298 K": -4.3}, "PBE0-D3(BJ)_entropy_at_298_K_J_per_mol_K": 60, "ωB97M-V_Gibbs_energy_at_1_bar_kJ_per_mol": {"298 K": 95, "500 K": 81, "700 K": 66}, "D3(BJ)_dispersion's_part_of_PBE0's_value_kJ_per_mol": 6.8}, "barrier": {"path": "One step, in the reactant's spin, in which one molecule of the co-reactant binds to the centre, and passes a hydrogen to the leaving ligand's donor atom. No other mechanism was searched, and one may be faster. Any complex of the two reactants isn't calculated here. Where a Lewis acid meets a base such as NH3 or H2O, the barrier from their complex can be higher by 100 kJ/mol or more.", "no_result": "In 32 tries the learned potential OrbMol-v2 found no saddle point that joins these reactants and products. That doesn't show that there is none."}, "species": [{"species": "Cu(hfac)2", "name": "bis(hexafluoroacetylacetonato)copper", "formula": "C10H2CuF12O4", "spin": "doublet", "⟨S²⟩_in_ωB97M-V": 0.752, "starts_relaxed": {"by the learned potential": 32, "by DFT, until clearly higher": 3}, "in_PBE0-D3(BJ)": {"bonds_to_the_centre": [{"ligand": "hfac", "count": 2, "binds": "by 2 of its 2 possible donor atoms", "distances_Å": {"Cu–O": [1.911, 1.911]}, "sum_of_those_bonds'_orders": 0.57, "ligand's_intrinsic_charge_e": -0.65}], "angles_degrees": {"O–Cu–O": [88, 92, 180]}, "centre's_charge_e": {"intrinsic": 1.3, "Bader": 1.28}, "centre's_intrinsic_spin_population": 0.69, "dipole_moment_D": 0.0, "highest_filled_level_eV": -8.12, "orbital_gap_eV": 4.75, "zero_point_energy_kJ_per_mol": 356.3, "entropy_at_298_K_J_per_mol_K": 715, "strongest_harmonic_infrared_bands_[cm⁻¹,km/mol]": [[1210, 984], [1241, 1064], [1278, 992], [1544, 457], [1695, 914]], "atoms_Å": "Cu 0.000 0.000 0.000; F -4.083 0.691 1.952; C -4.118 0.530 0.632; F -5.036 1.362 0.139; F -4.506 -0.715 0.370; C -2.723 0.782 0.035; O -1.848 0.007 0.487; C -2.563 1.794 -0.903; C -1.314 2.043 -1.458; C -1.168 3.169 -2.495; F -0.293 4.074 -2.063; F -0.723 2.670 -3.646; F -2.323 3.790 -2.732; O -0.235 1.451 -1.221; H -3.410 2.387 -1.202; F 0.293 -4.092 2.025; C 1.162 -3.189 2.472; F 2.317 -3.809 2.710; F 0.708 -2.704 3.625; C 1.311 -2.052 1.448; O 0.232 -1.460 1.210; C 2.563 -1.794 0.903; C 2.726 -0.773 -0.025; C 4.124 -0.511 -0.609; F 5.040 -1.346 -0.119; F 4.507 0.732 -0.328; F 4.098 -0.655 -1.931; O 1.851 0.003 -0.475; H 3.410 -2.388 1.201"}}, {"species": "NH3", "name": "ammonia", "formula": "H3N", "smiles": "N", "spin": "singlet"}, {"species": "Cu(NH2)(hfac)", "name": "amido(hexafluoroacetylacetonato)copper", "formula": "C5H3CuF6NO2", "spin": "doublet", "⟨S²⟩_in_ωB97M-V": 0.758, "starts_relaxed": {"by the learned potential": 32, "by DFT, until clearly higher": 3}, "in_PBE0-D3(BJ)": {"bonds_to_the_centre": [{"ligand": "NH2", "count": 1, "distances_Å": {"Cu–N": 1.773}, "bond_order": 0.84, "relaxed_force_constant_N_per_m": 348, "ligand's_intrinsic_charge_e": -0.38}, {"ligand": "hfac", "count": 1, "binds": "by 2 of its 2 possible donor atoms", "distances_Å": {"Cu–O": [1.919, 1.919]}, "sum_of_those_bonds'_orders": 0.48, "ligand's_intrinsic_charge_e": -0.71}], "angles_degrees": {"N–Cu–O": [133], "O–Cu–O": [93]}, "centre's_charge_e": {"intrinsic": 1.09, "Bader": 1.04}, "centre's_intrinsic_spin_population": 0.51, "dipole_moment_D": 1.96, "highest_filled_level_eV": -7.55, "orbital_gap_eV": 4.4, "zero_point_energy_kJ_per_mol": 243.8, "entropy_at_298_K_J_per_mol_K": 520, "strongest_harmonic_infrared_bands_[cm⁻¹,km/mol]": [[1202, 506], [1240, 509], [1279, 492], [1537, 301], [1703, 471]], "atoms_Å": "Cu 0.000 0.000 0.000; N -0.616 1.413 0.876; H -1.567 1.542 1.190; H -0.073 2.222 1.144; F 1.098 -2.722 -4.316; C 0.597 -1.578 -3.850; F 1.315 -0.578 -4.359; F -0.652 -1.463 -4.298; C 0.614 -1.509 -2.314; O 0.141 -0.442 -1.862; C 1.130 -2.587 -1.601; C 1.166 -2.570 -0.211; C 1.745 -3.788 0.529; F 0.821 -4.315 1.332; F 2.784 -3.418 1.275; F 2.157 -4.744 -0.305; O 0.778 -1.663 0.559; H 1.504 -3.445 -2.132"}}, {"species": "Hhfac", "name": "hexafluoroacetylacetone (enol)", "formula": "C5H2F6O2", "smiles": "O=C(/C=C(\\O)C(F)(F)F)C(F)(F)F", "spin": "singlet"}], "run_times": ["search over shapes, conformers and spins, with the learned potential OrbMol-v2, 4 runs (4 to 29 atoms): 11 to 152 s each on 4 vCPUs (AMD EPYC, Intel Xeon).", "PBE0-D3(BJ) relaxations and vibrations, in the DFT code (29 atoms): 4,206 s on 16 vCPUs (AMD EPYC).", "single points in four functionals, with PBE0's charges and bond orders, in the DFT code (29 atoms): 487 s on 16 vCPUs (AMD EPYC).", "PBE0-D3(BJ) relaxations and vibrations, in the DFT code (4 atoms): 7 s on 4 vCPUs (AMD EPYC).", "single points in four functionals, with PBE0's charges and bond orders, in the DFT code (4 atoms): 15 s on 4 vCPUs (AMD EPYC).", "PBE0-D3(BJ) relaxations and vibrations, in the DFT code, 2 runs (15 to 18 atoms): 81 to 2,217 s each on 8 vCPUs (AMD EPYC).", "single points in four functionals, with PBE0's charges and bond orders, in the DFT code, 2 runs (15 to 18 atoms): 58 to 450 s each on 8 vCPUs (AMD EPYC).", "search for the saddle point, with the learned potential OrbMol-v2 (33 atoms): 1,204 s on 4 vCPUs (AMD EPYC)."]}